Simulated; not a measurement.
{"formula": "Ca3Pt2Ga3", "space_group": "Cmcm", "property": "electric field gradients and quadrupole couplings", "method": {"name": "r²SCAN", "program": "dft", "known_error": "These runs use's own PAW data, which differ from the ground state's."}, "notes": ["The gradients are for atoms at rest. Vzz is the tensor's principal value of largest size. A coupling is the size of eQVzz/h, for the isotope's tabulated quadrupole moment Q (Stone, IAEA, INDC(NDS)-0833, 2021). A site's number counts its element's sites in the structure's order.", "Spin–orbit coupling is left out, which can move the gradients at and beside Pt. In our tests it moved some heavy elements' by next to nothing, and Bi's in Bi₂Se₃ by over half.", "We haven't compared a gradient at Pt with measurement, so the known error doesn't cover it."], "caution": "Some of these results are doubtful; see the notes after them.", "values": {"sites": {"Ca1": {"Vzz_1e21_V_per_m2": 2.23, "asymmetry": 0.32, "isotope": "43Ca", "quadrupole_coupling_size_MHz": 2.2, "highest_NQR_line_MHz": 0.465}, "Ca2": {"Vzz_1e21_V_per_m2": -1.91, "asymmetry": 0.81, "isotope": "43Ca", "quadrupole_coupling_size_MHz": 1.88, "highest_NQR_line_MHz": 0.375}, "Pt": {"Vzz_1e21_V_per_m2": 15.1, "asymmetry": 0.12, "Vzz_axis": "at 82° to its shortest bond (to Ga)"}, "Ga1": {"Vzz_1e21_V_per_m2": -7.27, "asymmetry": 0.4, "isotope": "69Ga", "quadrupole_coupling_size_MHz": 30.1, "highest_NQR_line_MHz": 15.4}, "Ga2": {"Vzz_1e21_V_per_m2": -6.38, "asymmetry": 0.4, "isotope": "69Ga", "quadrupole_coupling_size_MHz": 26.4, "highest_NQR_line_MHz": 13.5}}}, "structure": {"cell": {"a": 4.414, "b": 10.515, "c": 14.952}, "sites": [["Ca", "4c", 0, 0.1319, 0.25], ["Ca", "8f", 0, 0.4227, 0.1075], ["Pt", "8f", 0, 0.2885, 0.603], ["Ga", "4c", 0, 0.8299, 0.25], ["Ga", "8f", 0, 0.1361, 0.0376]], "relaxed_in": "r²SCAN", "starting_structure": "a guess, made by putting other elements into a known structure and scaling its cell"}, "ground_state": {"method": "r²SCAN", "program": "dft", "energy_above_hull_meV_per_atom": 25, "magnetic_order": "none"}, "notes_on_the_results": {"notes": ["Among the atoms of Pt, Vzz lies along 2 different directions.", "By Löwdin's projections in the DFT code, Pt's d orbitals hold 9.05 electrons, and dxy + dx²−y² − (dxz + dyz)/2 − dz² is −0.04, with z along the axis of Vzz. These counts move charge from anions to cations, so they compare only between sites with like neighbours, and to about 0.03 electron. A positive imbalance makes Vzz more positive, but uneven p orbitals, which aren't counted, often outweigh it.", "The gradient at Pt is what is left of large parts that cancel.", "At Ca1, Ca2, Ga1 and Ga2, a coarser mesh of k-points may change the gradient by up to a quarter, or by 0.04 × 10²¹ V/m² where it is small.", "Where the asymmetry is near 1, Vzz's sign and axis say little."]}, "run_times": {"this_property": ["r²SCAN single point with electric field gradients (16 atoms, 648 k-points): 4.0 min on 4 vCPUs (Intel Xeon).", "r²SCAN single point with electric field gradients on a coarser k-mesh as a check (16 atoms, 288 k-points): 1.7 min on 4 vCPUs (Intel Xeon).", "r²SCAN single point (16 atoms, 288 k-points): 42 s on 16 vCPUs (Intel Xeon).", "Together these used 34 vCPU-minutes."]}}